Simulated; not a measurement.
{"formula": "BaMgBiF", "space_group": "P4/nmm", "property": "point defect", "of": {"defect": "Ba vacancy"}, "method": {"name": "r²SCAN+rVV10 supercell at one k-point, searched from several starting structures in PBEsol, corrected for its size, and set against HSE06's band edges", "program": "VASP 6.6.1, with our DFT code for the band edges and the permittivity, and pydefect 0.10.1 for the correction"}, "notes": ["Charges from +2 to −2 were calculated, in a supercell of 48 atoms whose images lie 10.4 Å apart. There, at one mean-value k-point, away from Γ, VASP relaxed 15 defect structures with PBEsol, and then, with r²SCAN+rVV10, the best at each charge that the defect held. A relaxation stops, often at its first step in the second functional, once it is predicted to gain under 4 meV more in the first or 8 meV in the second, and that gain is counted. One that runs out of steps may have up to 50 meV left. The size correction (after Kumagai and Oba) uses a static permittivity of 14.4 to 15.7 by axis.", "At a charge of 0 or above, the vacancy's holes can bond the anions around it in many ways. So further starting structures brought those anions together, or moved one towards the empty site. The most promising new structures, if any, were also relaxed in r²SCAN+rVV10, and count where it finds them clearly lower. A still lower one isn't ruled out.", "F₂ is taken as no richer than at 1000 K and 1 bar, and all else is at 0 K.", "The remaining notes are on the crystal's structure and ground state.", "Without spin–orbit coupling, the gap in r²SCAN+rVV10 of a compound of Pb, Bi or Po can be far wider than the real one, as it is in PbTe and Bi₂Te₃.", "With spin–orbit coupling a gap in r²SCAN+rVV10 is usually too narrow, so it needn't be nearer the real one than the gap without."], "caution": "Some of these results are doubtful; see the notes after them.", "values": {"host_band_gap_eV": 1.5, "stable_charges": [0, -1, -2], "further_charges_may_be_stable": true, "transition_levels": [{"charges": "0/-1", "above_valence_band_eV": 0.05, "below_conduction_band_eV": 1.45, "kind": "shallow acceptor"}, {"charges": "-1/-2", "above_valence_band_eV": 0.19, "below_conduction_band_eV": 1.31, "kind": "shallow acceptor"}], "formation_energy_with_fermi_level_at_valence_band_top_eV": {"0": 3.49, "-1": 3.54, "-2": 3.73}, "formation_energy_with_fermi_level_in_mid_gap_eV": 2.23, "growth_for_these_energies": {"favours_the_defect": "most", "chemical_potentials_from_elements_at_0_K_eV": {"Ba": -2.08}, "in_equilibrium_with": ["solid MgF₂ from the Materials Project", "solid BaMgBi₂ from our own calculations"]}, "opposite_growth": {"chemical_potentials_from_elements_at_0_K_eV": {"Ba": -0.89}, "in_equilibrium_with": ["elemental Mg", "solid BaF₂ from the Materials Project", "solid Ba₅Bi₃F from Alexandria"], "adds_to_formation_energy_eV": 1.2}}, "structure": {"origin_choice": 2, "cell": {"a": 4.656, "c": 9.748}, "sites": [["Ba", "2c", 0.25, 0.25, 0.3655], ["Mg", "2a", 0.75, 0.25, 0], ["Bi", "2c", 0.25, 0.25, 0.8156], ["F", "2b", 0.75, 0.25, 0.5]], "relaxed_in": "r²SCAN+rVV10", "starting_structure": "a calculated one, made by putting other elements into a structure from the Materials Project or the Crystallography Open Database and relaxing it with the learned potential PET-OMat"}, "ground_state": {"method": "r²SCAN+rVV10", "program": "our DFT code", "energy_above_hull_meV_per_atom": 0, "magnetic_order": "none"}, "notes_on_the_results": {"notes": ["Aligned by the mean electrostatic potential, HSE06's valence-band top lies 0.17 eV below r²SCAN+rVV10's, and its conduction-band bottom 0.04 eV above r²SCAN+rVV10's, whose gap is 1.29 eV with the supercell's settings. These values leave out spin–orbit coupling, which narrows the ground state's gap by 0.56 eV. Unless it is said below, a deep level stays put while those edges move, so its depth changes by that edge's shift.", "The level (0/−1) is shallow: no deeper state of its hole was found by a search that began in PBEsol, and a hydrogen-like model with a calculated band mass of 0.77 free-electron masses binds it by roughly 0.048 eV. The level (−1/−2) is shallow: no deeper state of its hole was found by a search that began in PBEsol, and a hydrogen-like model with a calculated band mass of 0.77 free-electron masses binds it by roughly 0.19 eV.", "At a charge of −2, its 4 nearest F (at first 2.67 Å away) move about 0.35 Å outwards.", "With the Fermi level at the valence-band top, Mg on Ba's site and a distant vacancy of Mg together cost 0.5 eV less, so there this vacancy may turn into such a pair.", "With the Fermi level at the valence-band top, the formation energy is 4.57 eV at a charge of +2 and 4.36 eV at +1. By these runs those charges are never stable, and in a larger cell the defect may not keep them."], "on_the_method": {"known_error": "This sort of defect wasn't checked systematically, but donors' levels deeper than 0.1 eV were 0.4 eV from measured ones on average, and anion vacancies' 0.6 eV; formation energies were 0.5 eV off for Schottky and Frenkel pairs, nearly all in halides, and a like calculation of neutral oxygen vacancies was 0.8 eV off."}}, "run_times": {"this_property": ["Our DFT code, r²SCAN single point, 2 runs (8 atoms): 9 s (75 k-points) and 16 s (192 k-points) on 4 vCPUs (AMD EPYC).", "Our DFT code, r²SCAN single point with band energies, 2 runs (8 atoms, 75 k-points): 7 s (bands at 3 k-points) and 25 s (bands at 58 k-points) on 4 vCPUs (AMD EPYC).", "Our DFT code, HSE06 single point (8 atoms, 64 k-points): 24 s on 16 vCPUs (AMD EPYC).", "Our DFT code, r²SCAN single point with band energies (8 atoms, 147 k-points, bands at 4 k-points): 11 s on 4 vCPUs (AMD EPYC).", "Our DFT code, r²SCAN DFPT Γ-point phonons, permittivity and Born charges with their ground state (8 atoms, 100 k-points, 500-point k-mesh for the density and further k-points of its own for the field's response): 59 s on 16 vCPUs (AMD EPYC).", "pydefect, finite-size charge corrections, 9 runs: 2 to 3 s each on 4 vCPUs (Intel Xeon), summing to 19 s.", "Its runs, timed or not, include those on the perfect crystal, and any on an element, but not those behind its hull of competing phases."]}}